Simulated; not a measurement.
{"fragment": "cyclo[CH2CH2CH2CHCHCH]", "formula": "C6H9", "face": "β-Mo₂N(001)", "about": "Part of a network of reactions for the thermal atomic layer deposition of Mo2N on itself. The slab was cut from the crystal at rev-vdW-DF2's lattice (a = 4.244, c = 7.987 Å), and is 10.3 Å thick, with its lowest 67% of atoms held and Mo and N outermost. In rev-vdW-DF2 it had the lowest surface energy of 12 endings with the film's own formula, of 8 low-index faces that aren't polar, each in its smallest cell. In rev-vdW-DF2's tests of this slab with Cl, CO and an adatom, a finer k-mesh than the energies' moved an energy of adsorption by up to 0.03 eV (1.3%), a wider cell (where the site was the same) by 0.01 eV (0.4%), and more held layers by 0.01 eV (0.6%), where the percentages are of those energies' mean size. In rev-vdW-DF2 3.5% of the bulk crystal's phonon modes are imaginary, down to 125i cm⁻¹, so it may distort, though this slab didn't. By that functional's static energies this ending would take up more N wherever the film is stable, so a lone fragment here binds to a face that would probably be partly covered. Vibrations are taken on a rigid slab, so by the reduced mass the stretch of a bond to one of its N, other than H's, can be a quarter or more too low. The film is taken to be this form of the crystal, though it may grow in another, or be amorphous.", "method": "Plane-wave PAW DFT. rev-vdW-DF2 made the structures and vibrations, from starts that learned potentials proposed, and r²SCAN+rVV10, optB88-vdW and RPBE are single points on those structures. optB88-vdW is close kin to rev-vdW-DF2, so their agreement shows little, and RPBE has no dispersion, so it binds large fragments too weakly. A star marks what is adsorbed. Each fragment is alone in its cell on a clean face, where a film that grows is crowded and rough. Energies are electronic, with no zero-point energy unless they say so. The slab is Mo72N36, with its lowest 72 atoms held, in a cell of 1.08 nm² by 27.5 Å, with a dipole correction. Its k-mesh is 2×2 shifted for structures and 3×3 shifted for energies, which are extrapolated from a Gaussian smearing of 0.2 eV. Each energy had a search for lower electronic states. rev-vdW-DF2's also tested for a magnet, and the other methods have spin only where it found one. Free molecules and solids were relaxed in rev-vdW-DF2 too, in cells and meshes of their own, and each method has one cutoff for them and the slab. Atoms count as bonded within 1.22 times the sum of their covalent radii plus 0.1 Å, and hollows of different stacking aren't told apart. Wavenumbers are with the slab held still, so by the reduced mass the stretch of a bond to one of its atoms is too low, by up to about half where that atom is much the lighter.", "search": "The learned potential PET-MAD relaxed 112 starts, which were made by docking it at random sites. It then tried 96 changes to the lowest. Another learned potential relaxed 144 more starts. DFT relaxed 5 of the proposed structures.", "known_errors": ["Against 9 binding energies of H, O and small molecules on Ru, Rh and Ir, derived from measurements, the mean absolute error was 0.33 eV (29% of the mean size) in rev-vdW-DF2, 0.49 (43%) in r²SCAN+rVV10, 0.33 (29%) in optB88-vdW and 0.29 (25%) in RPBE. In rev-vdW-DF2, all of them were too strong. RPBE's error is mostly that of NH₃ and two alkanes, which it binds too weakly or not at all. In rev-vdW-DF2, 7 differences between them of over 0.2 eV (0.61 on average) were 25% off, and 100% had the right sign. So rev-vdW-DF2 missed our pass mark (0.2 eV and 25%, with differences under 50% off and 85% right in sign). Trends between faces are barely tested. No measured case had a halogen, a precursor or a large ligand, or was on Mo or a compound.", "A random 75 early fragments were searched again, about three times as hard and from another seed. In rev-vdW-DF2 that found a state over 0.1 eV lower (3% of a mean formation energy) in 6 of them, by at most 0.8 eV. The larger ones among them had had about 50 to 65 starts on PET-MAD, where later ones have 112."], "first_starts_that_became_something_else_on_PET-MAD": {"cyclo[CCHCH2CH2CH2CH]* + H*": 3, "[CH]1[CH]2[CH2][CH2][CH2][CH]12*": 2, "cyclo[CCH2CH2CH2CHCH]* + H*": 1}, "formation_energy_eV": {"reaction": "6 CH4(g) → cyclo[CH2CH2CH2CHCHCH]* + 7.5 H2(g)", "rev-vdW-DF2": 3.63, "r²SCAN+rVV10": 4.14, "optB88-vdW": 3.72, "RPBE": 6.15, "range": "2.52 eV, 57% of their mean size (0.51 eV without RPBE)", "signs": "agree"}, "in_rev-vdW-DF2": {"bonded": "C to 2 Mo (×2); H to 1 Mo (×3); C to 1 Mo (×2)", "bonds_to_the_slab_Å": {"C1–Mo(s)": [2.33, 2.37], "H2–Mo(s)": [2.08], "C3–Mo(s)": [2.26, 2.41], "H4–Mo(s)": [2.06], "C5–Mo(s)": [2.52], "H6–Mo(s)": [2.03], "C14–Mo(s)": [2.24]}, "own_bonds_Å": {"C1–H2": 1.15, "C1–C3": 1.48, "C3–H4": 1.15, "C3–C5": 1.52, "C5–H6": 1.16, "C5–C8": 1.53, "C8–C11": 1.53, "C1–C14": 1.46, "C11–C14": 1.53}, "bader_charge_e": -0.8, "bader_charges_e": {"C1": -0.27, "C3": -0.28, "C5": -0.02, "C8": 0.06, "C11": 0.05, "C14": -0.19}, "work_function_eV": {"clean": 4.15, "with_it": 3.57}, "d_band_centre_of_the_bonded_atoms_when_clean_eV": -0.3, "largest_move_of_a_slab_atom_Å": 0.15, "wavenumbers_cm-1": "107 123 189 219 252 281 363 396 466 507 534 683 777 805 816 868 872 934 987 1019 1023 1062 1123 1143 1166 1179 1219 1254 1281 1302 1313 1320 1334 1427 1433 1510 2291 2387 2427 2912 2925 2962 2970 2974 3022", "poses_and_their_eV_above_it_on_the_structures_mesh": [["C to 2 Mo (×2); H to 1 Mo (×3); C to 1 Mo (×2)", 0.0], ["C to 2 Mo (×2); H to 1 Mo (×3); C to 1 Mo (×2)", 0.09], ["C to 1 Mo (×3); H to 1 Mo (×2)", 0.09], ["C to 2 Mo (×2); H to 1 Mo (×2); C to 1 Mo", 0.14], ["C to 1 Mo (×3); H to 1 Mo (×2)", 0.25]], "structure_Å": "C1 0.00 0.00 1.48; H2 0.51 -0.99 1.76; C3 -1.48 -0.02 1.44; H4 -1.91 -1.05 1.66; C5 -2.23 0.98 2.30; H6 -2.63 1.91 1.72; H7 -3.16 0.54 2.68; C8 -1.35 1.56 3.42; H9 -1.92 2.32 3.98; H10 -1.13 0.73 4.12; C11 -0.05 2.15 2.89; H12 0.60 2.43 3.73; H13 -0.28 3.09 2.36; C14 0.71 1.16 1.99; H15 1.73 0.95 2.32; Mo(s) 0.73 1.41 -0.23; Mo(s) 0.69 -1.46 -0.26; Mo(s) -2.22 -1.47 -0.33; Mo(s) -2.21 1.37 -0.19"}, "run_times": ["a search for a fragment's poses with the learned potential PET-MAD (123 atoms): 1,034 s on 16 vCPUs (Intel Xeon).", "relaxations with a learned potential, and not DFT (123 atoms): 22 s on one shared H100.", "rev-vdW-DF2 relaxation of a slab, 6 runs (108 to 123 atoms): 56 to 513 s each on 16 vCPUs (AMD EPYC, Intel Xeon).", "rev-vdW-DF2 single point on a slab, with a search for lower electronic states, 3 runs (108 to 123 atoms): 31 to 1,487 s each on 16 vCPUs (AMD EPYC, Intel Xeon).", "r²SCAN+rVV10 single point on a slab, with a search for lower electronic states, 2 runs (108 to 123 atoms): 227 to 247 s each on 16 vCPUs (AMD EPYC).", "optB88-vdW single point on a slab, with a search for lower electronic states, 2 runs (108 to 123 atoms): 95 to 151 s each on 16 vCPUs (Intel Xeon).", "RPBE single point on a slab, with a search for lower electronic states, 2 runs (108 to 123 atoms): 122 to 330 s each on 16 vCPUs (Intel Xeon).", "rev-vdW-DF2 force constants of an adsorbate by finite differences in the DFT code, 3 runs (123 atoms): 689 to 2,395 s each on 16 vCPUs (AMD EPYC, Intel Xeon)."]}